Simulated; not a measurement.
{"formula": "MoI2", "space_group": "Cmce", "property": "relaxed structure and ground state", "method": {"name": "optB86b-vdW", "program": "VASP 6.6.1", "in_general": "The crystal is relaxed with density functional theory in VASP, a plane-wave PAW code, using optB86b-vdW, a nonlocal van der Waals functional, with spin. DFT starts from a learned potential's guess (PET-MAD or PET-OMat) where that lies near the starting structure, and from the starting structure too where the guess goes far. A few collinear magnetic orders are tried wherever a moment survives, and the relaxation keeps the starting symmetry unless such an order lowers it. All this is at 0 K, for perfectly ordered crystals, without zero-point energy, spin–orbit coupling or a Hubbard U. VASP gives the energies, forces and stresses, and our own optimiser moves the atoms and the cell, with the stress corrected for the finite cutoff.", "caveats": ["Spin–orbit coupling, which is left out, may narrow this gap. In our tests on 207 iodides, pooled over methods from PBE and r²SCAN to hybrids and G₀W₀, it took 0.2 eV off the gap in the median, and up to 0.5."]}, "values": {"volume_Å3_per_atom": 34.73, "density_g_per_cm3": 5.57, "formation_energy_eV_per_atom": -0.349, "band_gap_eV": 1.61, "least_direct_gap_eV": 1.63, "magnetic_order": "none"}, "structure": {"cell": {"a": 15.766, "b": 12.598, "c": 12.589}, "sites": [["Mo", "8d", 0.1192, 0, 0], ["Mo", "8f", 0, 0.0648, 0.1352], ["Mo", "8f", 0, 0.1353, 0.9354], ["I", "8d", 0.2983, 0, 0], ["I", "8f", 0, 0.1503, 0.3499], ["I", "16g", 0.1244, 0.0742, 0.7907], ["I", "16g", 0.1251, 0.2089, 0.0742]], "relaxed_in": "optB86b-vdW", "starting_structure": "a measured one from the Crystallography Open Database", "before_relaxation": {"space_group": "Cmce", "cell": {"a": 15.803, "b": 12.562, "c": 12.562}, "sites": [["Mo", "8d", 0.1193, 0, 0], ["Mo", "8f", 0, 0.0654, 0.1356], ["Mo", "8f", 0, 0.1357, 0.9347], ["I", "8d", 0.2968, 0, 0], ["I", "8f", 0, 0.1505, 0.3492], ["I", "16g", 0.1233, 0.0736, 0.7915], ["I", "16g", 0.1237, 0.2086, 0.0733]]}}, "measured": ["Measured at an unlisted temperature: a = 15.803 Å, b = 12.562 Å and c = 12.562 Å (Zhurnal Neorganicheskoi Khimii 26, 1964, 1981; COD 1529547). The relaxed volume is 0.3% larger. In the measured cell, the relaxed fractional coordinates put every atom within 0.03 Å of its measured place."], "notes_on_the_results": {"notes": ["Relaxed MoI₂: space group Cmce, 36 atoms in the primitive cell, 34.73 Å³ per atom, 5.57 g/cm³", "Neighbours: Mo1, Mo2 and Mo3 have 4 Mo at 2.66 to 2.67 Å and 5 I at 2.78 to 2.91 Å. I1 has 1 Mo at 2.82 Å. I2 has 2 Mo at 2.91 Å (133° apart). I3 and I4 have 3 Mo at 2.78 to 2.80 Å.", "The strongest bonds, judged by their lengths, form layers, and the shortest contact between those is I–I at 3.97 Å.", "DFT ends in this structure both from the starting structure and from a learned potential's guess.", "Formation energy: −0.349 eV per atom, from bcc Mo (space group Im-3m) and solid I₂ (space group Cmce).", "Magnetism: no moments survive from a start with parallel spins.", "Band gap (optB86b-vdW): 1.61 eV, indirect, from a point near k = (0, 0.5, 0.33) to the zone-boundary point k = (0.5, 0.5, 0.5). At their nearest, the two edges' k-points lie 0.22 Å⁻¹ apart. The least direct gap is 1.63 eV, at a point near k = (0, 0.5, 0.4). Spin–orbit coupling, which is left out, may narrow this gap. In our tests on 207 iodides, pooled over methods from PBE and r²SCAN to hybrids and G₀W₀, it took 0.2 eV off the gap in the median, and up to 0.5. Here k is in the reciprocal axes of the conventional cell."]}, "run_times": {"this_calculation": ["The learned potential PET-MAD, first guess at the structure, which DFT may not use (36 atoms): 13 s on 4 vCPUs (Intel Xeon).", "VASP, optB86b-vdW single point, 2 runs (36 atoms, 4 k-points, spin-polarised, light settings): 5.1 to 6.7 min each on 32 vCPUs.", "The learned potential PET-OMat, finite-difference Hessian to precondition DFT's relaxation, 3 runs (36 atoms): 10 s each on 4 vCPUs, summing to 30 s.", "VASP, optB86b-vdW relaxation, 3 runs (36 atoms): from 6.5 min (4 k-points, 3 steps) to 30 min (4 k-points, 8 steps) on 32 vCPUs (AMD EPYC), summing to 57 min.", "VASP, optB86b-vdW single point with band energies (36 atoms, 8 k-points, bands at 47 k-points): 21 min on 32 vCPUs (AMD EPYC).", "Together these used 48 vCPU-hours."]}}